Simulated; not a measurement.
{"step": "N(CH3)2* → CH3NCH2* + H*", "covered_by": "Si*, 16 in the cell, or 11.8 a nm²", "face": "Mo₃Si(110)", "about": "Part of a network of reactions for the thermal atomic layer deposition of Mo3Si on itself. The slab was cut from the crystal at rev-vdW-DF2's lattice (a = 4.891 Å), and is 6.7 Å thick, with its lowest 44% of atoms held and Si outermost. In rev-vdW-DF2 it had the lowest surface energy of 15 endings of 5 low-index faces that aren't polar, each in its smallest cell, at chemical potentials midway between those of the film's equilibria with its two neighbouring solids. In rev-vdW-DF2's tests of this slab with Cl, CO and an adatom, a finer k-mesh than the energies' moved an energy of adsorption by up to 0.008 eV (0.5%), a wider cell (where the site was the same) by 0.005 eV (0.3%), and more held layers by 0.05 eV (3.1%), where the percentages are of those energies' mean size.", "method": "Plane-wave PAW DFT in our DFT code. rev-vdW-DF2 made the structures and vibrations, from starts that learned potentials proposed, and r²SCAN+rVV10, optB88-vdW and RPBE are single points on those structures. optB88-vdW is close kin to rev-vdW-DF2, so their agreement shows little. RPBE has no dispersion, so it binds large fragments too weakly, to the slab and to each other. A star marks what is adsorbed. Energies are electronic, with no zero-point energy unless they say so. PET-MAD ran with D3 dispersion. The slab is Mo48Si24, with its lowest 32 atoms held, in a cell of 1.35 nm² by 25 Å, with a dipole correction. Its k-mesh is 2×2 shifted for structures and 3×3 shifted for energies, which are extrapolated from a Gaussian smearing of 0.2 eV. Each energy had a search for lower electronic states. rev-vdW-DF2's also tested for a magnet, and the other methods have spin only where it found one. In a bond or a structure the slab's atoms are marked (s) and the layer's (l), and z is from the slab's highest atom under the layer alone. Atoms count as bonded within 1.22 times the sum of their covalent radii plus 0.1 Å, and hollows of different stacking aren't told apart. Wavenumbers are with the slab held still, so by the reduced mass the stretch of a bond to one of its atoms is too low, by up to about half where that atom is much the lighter. The layer is held still too, so the stretch of a heavy atom's bond to one of its light atoms can be several times too low. The layer serves as the surface. Its atoms stay near their places in the lowest arrangement found in which all touch the slab, and none of the slab's moves by over about 1.8 Å. Each energy is taken against that layer alone. Whatever the equation names is added to the whole layer. Whether such a layer would form, or last at a process's temperature, isn't tested here. Each reactant and product is at its lowest found, in a cell of its own with the whole layer.", "the_layer_alone_in_rev-vdW-DF2": {"copies_by_their_bonds": {"Si to 2 Mo and 2 Si": 10, "Si to 3 Mo and 2 Si": 4, "Si to 1 Mo and 1 Si": 2}, "contacts_of_bonding_length_between_copies": {"Si–Si": 18}}, "search": "The learned potential PET-MAD began 18 scans and 40 guesses with the bonds half made, and refined the lowest. DFT tried 2 of its lowest paths, and a lower one may exist. Moves between sites are taken to be faster than the step.", "known_errors": ["Against 15 barriers of small molecules on Ru, Rh, Ir and NiAl, derived from measurements (three are those of functionals that match molecular beams, one of them RPBE), the mean absolute error was 0.41 eV (46% of the mean size) in rev-vdW-DF2, 0.50 (55%) in r²SCAN+rVV10, 0.35 (39%) in optB88-vdW and 0.16 (18%) in RPBE. On average rev-vdW-DF2 put the 7 from the gas 0.56 eV (77%) too low, the 5 splittings on the surface 0.29 eV (31%) too low and the 3 recombinations 0.28 eV (22%) too high. In rev-vdW-DF2, 29 differences between them of over 0.2 eV (0.87 on average) were 58% off, and 86% had the right sign. So rev-vdW-DF2 missed our pass mark (0.2 eV and 25%, with differences under 50% off and 85% right in sign). RPBE met it. Trends between faces are barely tested. No measured case had a halogen, a precursor or a large ligand, or was on Mo or a silicide.", "That check is of clean faces. Among spectators only two values were checked, water's binding among O on Ru and CO's barrier to burning among O on Rh (with 0.44 of a layer, against the measured 0.5), and the mean absolute error was 0.18 eV (20% of the mean size) in rev-vdW-DF2, 0.33 (37%) in r²SCAN+rVV10, 0.18 (21%) in optB88-vdW and 0.27 (30%) in RPBE. These are too few for a pass.", "A lower arrangement may exist. A fragment that is no step's reactant has seldom had such a start.", "Of 161 random states and tops on covered faces, a search twice as long from another seed found one lower by over 0.1 eV for 29 (18%), by 1.12 eV at most, and only a higher one for 25. It found one for 1 of the 2 that had none.", "In 14 random cases with no spin in the narrower cells, VASP's r²SCAN+rVV10 gave the saddles' heights over their two ends within 0.008 eV of this program's on average (1.0% of their mean size), and 0.04 eV at worst."], "outcome": "The top is a saddle that was converged on DFT's forces, with a negative curvature along its mode. DFT relaxations from its two sides gave the structures before and after it. Those could stop at 0.05 eV/Å, so either may be a shelf and no true minimum.", "top_above_the_reactants_eV": {"covered": {"rev-vdW-DF2": 1.5, "r²SCAN+rVV10": 1.59, "optB88-vdW": 1.49, "RPBE": 1.63, "range": "0.14 eV, 9% of their mean size (0.10 eV without RPBE)"}, "clean": {"rev-vdW-DF2": 0.94, "r²SCAN+rVV10": 1.01, "optB88-vdW": 1.02, "RPBE": 1.06}}, "top_above_the_products_eV": {"covered": {"rev-vdW-DF2": 1.45, "r²SCAN+rVV10": 1.67, "optB88-vdW": 1.35, "RPBE": 1.25, "range": "0.42 eV, 29% of their mean size (0.32 eV without RPBE)"}, "clean": {"rev-vdW-DF2": 0.57, "r²SCAN+rVV10": 0.6, "optB88-vdW": 0.58, "RPBE": 0.51}}, "reaction_energy_eV": {"covered": {"rev-vdW-DF2": 0.06, "r²SCAN+rVV10": -0.08, "optB88-vdW": 0.14, "RPBE": 0.38, "range": "0.46 eV, 279% of their mean size (0.22 eV without RPBE)", "signs": "differ"}, "clean": {"rev-vdW-DF2": 0.37, "r²SCAN+rVV10": 0.41, "optB88-vdW": 0.44, "RPBE": 0.55}}, "rise_of_the_top_from_the_clean_face_eV": {"rev-vdW-DF2": 0.4, "r²SCAN+rVV10": 0.32, "optB88-vdW": 0.37, "RPBE": 0.08, "range": "0.32 eV, 109% of their mean size (0.08 eV without RPBE)", "signs": "agree"}, "rates": {"about": "By transition-state theory, at kT/h over the highest in free energy of the top and the two sides, with no tunnelling, diffusion or count of equivalent paths. Where two fragments meet, a constant is per site, and is to be multiplied by both coverages. The adsorbate's atoms vibrate harmonically on a rigid slab, with imaginary modes and those under 50 cm⁻¹ raised to that, which understates the entropy of what is loosely bound. They leave out the layer's own vibrations and the entropy of its arrangements.", "°C": [200, 300, 400], "forward": {"rev-vdW-DF2_zero_point_change_to_the_top_eV": -0.15, "rev-vdW-DF2_prefactor_over_the_top_at_300_°C_per_s": "1.2e+12", "log10_rate_constant_per_s": {"rev-vdW-DF2": [-2.3, 0.2, 2.0], "r²SCAN+rVV10": [-3.3, -0.5, 1.4], "optB88-vdW": [-2.1, 0.4, 2.2], "RPBE": [-3.7, -0.9, 1.1], "range": [1.6, 1.3, 1.1], "range_without_RPBE": [1.2, 0.9, 0.8]}}, "backward": {"rev-vdW-DF2_zero_point_change_to_the_top_eV": -0.05, "rev-vdW-DF2_prefactor_over_the_top_at_300_°C_per_s": "1.8e+13", "log10_rate_constant_per_s": {"rev-vdW-DF2": [-1.7, 1.0, 2.8], "r²SCAN+rVV10": [-4.1, -1.0, 1.2], "optB88-vdW": [-0.6, 1.8, 3.6], "RPBE": [0.3, 2.6, 4.3], "range": [4.4, 3.6, 3.1], "range_without_RPBE": [3.5, 2.8, 2.4]}}}, "in_rev-vdW-DF2": {"apart": {"N(CH3)2*": "N to 1 Si", "CH3NCH2*": "C to 1 Si; N to 1 Si", "H*": "H to 1 Si"}, "along_the_path": {"before": {"eV_against_the_top_on_the_structures_mesh": -1.49, "parting_C6–H8_Å": 1.1, "bonded": "N to 1 Si"}, "top": {"eV_against_the_top_on_the_structures_mesh": 0.0, "parting_C6–H8_Å": 2.1, "bonded": "N to 1 Si; H to 1 Si"}, "after": {"eV_against_the_top_on_the_structures_mesh": -0.04, "parting_C6–H8_Å": 3.26, "bonded": "N to 1 Si; H to 1 Si"}}, "at_the_top": {"bonds_to_the_slab_Å": {"N5–Si(l)": [1.85], "H8–Si(l)": [1.57]}, "own_bonds_Å": {"C1–H2": 1.1, "C1–H3": 1.1, "C1–H4": 1.1, "C1–N5": 1.47, "N5–C6": 1.32, "C6–H7": 1.09, "C6–H9": 1.09}, "bader_charge_e": -0.87, "bader_charges_e": {"C1": 0.31, "H2": 0.03, "H3": 0.04, "H4": 0.04, "N5": -1.4, "C6": 0.51, "H7": 0.08, "H8": -0.55, "H9": 0.07}, "work_function_eV": {"the_layer_alone": 4.67, "with_it": 3.78}, "wavenumbers_cm-1": "68i 60 96 118 222 277 316 509 519 620 655 818 920 1068 1089 1215 1319 1397 1434 1436 1476 1533 2930 3001 3029 3035 3149", "structure_Å": "C1 0.00 0.00 4.71; H2 -0.14 0.23 5.77; H3 1.08 -0.04 4.48; H4 -0.44 -0.98 4.49; N5 -0.66 1.02 3.88; C6 -0.53 2.29 4.21; H7 -1.11 3.04 3.68; H8 1.01 3.14 3.05; H9 0.00 2.57 5.12; Si(l) -1.05 0.48 2.15; Si(l) 1.64 3.66 1.70"}}, "doubts": ["Some of these results are doubtful; see the notes after them."], "notes_on_the_results": {"doubts": ["N(CH3)2* moves distant atoms of the slab or the layer by up to 0.57 Å, so its energy may include a change of the face itself.", "H* moves distant atoms of the slab or the layer by up to 0.61 Å, so its energy may include a change of the face itself.", "In rev-vdW-DF2 the minimum just after the top is shallow, and lies about 1.40 eV above the products' own states. The way on from there wasn't followed, so the barrier may be too low."]}, "run_times": ["a search for a fragment's layers with the learned potential PET-MAD (104 atoms): 2,033 s on 16 vCPUs (AMD EPYC).", "anneals by molecular dynamics, and relaxations with a learned potential, and not DFT (88 atoms): 132 s on one shared H100.", "relaxations with a learned potential, and not DFT (88 atoms): 1 s on one shared H100.", "rev-vdW-DF2 relaxation of a slab in our DFT code, 5 runs (88 atoms): 68 to 125 s each on 16 vCPUs (AMD EPYC, Intel Xeon).", "rev-vdW-DF2 single point on a slab in our DFT code, with a search for lower electronic states, 4 runs (88 to 97 atoms): 18 to 514 s each on 16 vCPUs (AMD EPYC, Intel Xeon).", "a search for a fragment's poses with the learned potential PET-MAD (97 atoms): 687 s on 16 vCPUs (AMD EPYC).", "a search for a step's saddles with the learned potential PET-MAD (97 atoms): 957 s on 16 vCPUs (Intel Xeon).", "rev-vdW-DF2 search for a saddle and its ends in our DFT code, with the learned potential PET-MAD choosing the steps (97 atoms): 1,481 s on 16 vCPUs (AMD EPYC).", "r²SCAN+rVV10 single point on a slab in our DFT code, with a search for lower electronic states, 2 runs (88 to 97 atoms): 164 to 165 s each on 16 vCPUs (AMD EPYC).", "optB88-vdW single point on a slab in our DFT code, with a search for lower electronic states, 2 runs (88 to 97 atoms): 116 to 121 s each on 16 vCPUs (Intel Xeon).", "RPBE single point on a slab in our DFT code, with a search for lower electronic states, 2 runs (88 to 97 atoms): 76 to 85 s each on 16 vCPUs (Intel Xeon).", "rev-vdW-DF2 force constants of an adsorbate by finite differences in our DFT code, 2 runs (97 atoms): 353 to 1,461 s each on 16 vCPUs (AMD EPYC, Intel Xeon)."]}